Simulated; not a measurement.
{"formula": "CaHCl2", "space_group": "C2/m", "property": "spin–orbit splittings at the band edges", "method": {"name": "r²SCAN with spin–orbit coupling", "program": "dft", "known_error": "In our tests on 11 semiconductors with no atom heavier than tellurium, r²SCAN's split-off energies were typically 5% under the measured ones (in Carrier and Wei, arXiv:cond-mat/0403409), while its gaps are usually too narrow, and its spin splittings have had only one test against measurement (Sakano et al., arXiv:1205.3005)."}, "notes": ["The bands, and so the gap, were made self-consistent with spin–orbit coupling, with no atom moved.", "The crystal has an inversion, which with time reversal keeps every level twofold, so no band's spins are split.", "Coordinates of k are in the reciprocal axes of the conventional cell.", "The remaining notes are on the crystal's structure and ground state.", "The gap of a halide in r²SCAN+rVV10 is typically 25 to 35% too narrow, by our tests."], "caution": "The crystal's structure or ground state is in some doubt; see the notes after the results.", "values": {"r²SCAN_gap_without_the_coupling_eV": 6.15, "r²SCAN_gap_with_the_coupling_eV": 6.14, "valence_top_at": "near k = (0.21, 0, −0.29)", "conduction_bottom_at": "near k = (0, 0.44, 0.5)", "valence_spin_splitting_meV": 0, "valence_spin_splitting_coefficient_α_eV_Å": 0, "conduction_spin_splitting_meV": 0, "conduction_spin_splitting_coefficient_α_eV_Å": 0}, "structure": {"cell": {"a": 13.998, "b": 4.122, "c": 7.158, "beta": 117.95}, "sites": [["Ca", "4i", 0.2339, 0, 0.2367], ["H", "4i", 0.0018, 0, 0.9496], ["Cl", "4i", 0.1461, 0, 0.8019], ["Cl", "4i", 0.3655, 0, 0.6671]], "relaxed_in": "r²SCAN+rVV10", "starting_structure": "a calculated one from the Open Quantum Materials Database"}, "ground_state": {"method": "r²SCAN+rVV10", "program": "dft", "energy_above_hull_meV_per_atom": 38, "magnetic_order": "none"}, "notes_on_the_results": {"notes": ["Without the coupling, neither edge is a threefold level that lies clear of the other bands, so no split-off energy is given.", "The remaining notes are on the crystal's structure and ground state.", "The crystal's relaxation began in space group P-1 with 8 atoms in the primitive cell, and ended within 0.03 Å of the higher symmetry of space group C2/m.", "The crystal's strongest bonds, judged by their lengths, formed layers before its relaxation, and now form a three-dimensional network."]}, "run_times": {"this_property": ["r²SCAN single point, 2 runs (8 atoms): 4 s (48 k-points) and 7 s (225 k-points) on 4 vCPUs (AMD EPYC).", "r²SCAN single point with band energies, 2 runs (8 atoms, 48 k-points): 5 s (bands at 28 k-points) and 17 s (bands at 109 k-points) on 4 vCPUs.", "r²SCAN+SOC single point with band energies (8 atoms, 48 k-points, with a search for the band edges over many further k-points): 15 s on 16 vCPUs (AMD EPYC).", "Together these used 6.2 vCPU-minutes."]}}